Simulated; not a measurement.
{"formula": "Sc6PdAs2S3", "space_group": "C2/m", "property": "Bader charges", "method": {"name": "r²SCAN, with Bader's analysis of the density", "program": "our DFT code", "known_error": "In our tests on over 100 crystals, our DFT code's and VASP's mean charges of an element differed by 0.01 e in the median, and by about 0.3 e at most, in perchlorates, where our DFT code's match a calculation with all the electrons."}, "notes": ["A Bader charge is not an oxidation state: in a salt it's usually smaller, and in an alloy it also counts how the atoms share the space.", "Our own script averages the atoms' charges, and gives any maximum of the density on a bond between two like atoms of a non-metal or metalloid to those atoms.", "Electrons between the atoms, as in an electride, count as an atom's unless the density has a maximum there."], "values": {"mean_charges_e": {"Sc": 1.65, "Pd": -1.67, "As": -1.77, "S": -1.56}, "mean_basin_volumes_Å3": {"Sc": 10.9, "Pd": 28.5, "As": 28.8, "S": 25.5}}, "structure": {"cell": {"a": 16.536, "b": 3.747, "c": 7.616, "beta": 104.6}, "sites": [["Sc", "4i", 0.168, 0, 0.5819], ["Sc", "4i", 0.1693, 0, 0.0802], ["Sc", "4i", 0.4966, 0, 0.2542], ["Pd", "2a", 0, 0, 0], ["As", "4i", 0.336, 0, 0.6716], ["S", "2c", 0, 0, 0.5], ["S", "4i", 0.3314, 0, 0.1686]], "relaxed_in": "r²SCAN", "starting_structure": "a calculated one from the Alexandria database"}, "ground_state": {"method": "r²SCAN", "program": "our DFT code", "energy_above_hull_meV_per_atom": 71, "magnetic_order": "none"}, "run_times": {"this_property": ["Our DFT code, r²SCAN single point with Bader charges (12 atoms, 450 k-points): 19 s on 16 vCPUs (AMD EPYC)."]}}